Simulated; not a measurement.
{"material": "amorphous Si₇₅Zr₁₆P₉ oxide", "family": "silicate glasses and oxynitrides", "design": {"base": "Si", "second": "P", "second_percent": 9, "third": "Zr", "third_percent": 16, "fourth": null, "fourth_percent": 0, "nitrogen": 0}, "nominal_atomic_percent": {"O": 67.16, "P": 2.96, "Si": 24.63, "Zr": 5.25}, "method": "One cell of this glass, which learned potentials quenched from the melt and DFT then relaxed. One cell's values scatter about the glass's. Springs kept the hot anions from pairing. So fast a quench leaves more disorder than a real glass has, and the composition may really crystallise or unmix. VASP then calculated the cells in r²SCAN+rVV10 at one k-point, without spin. A cell counts as relaxed if no force is over 0.15 eV/Å. A learned potential proposes how the ions follow a strain or a field, and directions in which it slides are pinned. That can leave one cell's modulus a fifth too high. The moduli are Voigt's averages, an upper bound. Neighbours are counted within 1.32 times the cation's usual distance to its three nearest anions, and their means are over the cations. The mean bond length averages each kind of bond's median. The formation energy is from the elements' crystals and molecules, whose runs had their own cutoff and k-meshes, with no correction. The electrons' responses are plain r²SCAN's. The spectrum is of independent electrons on a finer mesh, with the empty bands raised by HSE06's shift. Tauc's line is fitted where α is 30,000 to 200,000 per cm, and no gap is given where it ends well below the cells' lowest transitions. The index is at 633 nm, from ε∞ in a finite field, with that spectrum's dispersion.", "check_against_measurements": {"summary": "Against measurements on dense films and bulk glasses of oxides and oxynitrides, this method's mean error, and its root-mean-square error in a change, were: density 1% low and 5% (45 cases); Young's modulus 18% low and 21% (29 cases); index 1% high and 3% (34 cases); dielectric constant κ 3% low and 37% (76 cases); Tauc gap 13% low and 23% (31 cases, and 1 with no value). Over amorphous materials of all sorts, they were 1% high and 2% for 50 bond lengths, and 1% high and 13% for 53 coordination numbers. No formation energy or thermal conductivity was compared.", "properties": {"density": {"bar": "met", "least_change_taken_as_resolved": "12%"}, "Young's modulus": {"bar": "missed, with an error in a change of 21% (23% among films), against a bar of 11% and 64% for predicting no change", "least_change_taken_as_resolved": "26%"}, "refractive index": {"bar": "missed, with an error in a change of 4.1% among films, against a bar of 3.5% and 19% for predicting no change", "least_change_taken_as_resolved": "7%"}, "dielectric constant κ": {"bar": "missed, with an error in a change of 37% (45% among films), against a bar of 15% and 90% for predicting no change", "least_change_taken_as_resolved": "57%"}, "Tauc gap": {"bar": "missed, with an error in a change of 23%, against a bar of 9% and 39% for predicting no change", "least_change_taken_as_resolved": "26%"}, "mean bond length": {"bar": "missed, with an error in a change of 2.7% among films, against a bar of 2% and 22% for predicting no change", "least_change_taken_as_resolved": "4%"}, "mean coordination number": {"bar": "missed, with an error in a change of 13% (15% among films), against a bar of 10% and 69% for predicting no change", "least_change_taken_as_resolved": "17%"}}}, "atoms_in_the_cell": {"O": 65, "P": 2, "Si": 25, "Zr": 5}, "density_g_per_cm3": 2.673, "youngs_modulus_gpa": 67.765, "mean_coordination": 4.281, "mean_bond_length_angstrom": 1.712, "formation_energy_ev_per_atom": -3.027, "static_dielectric_constant": 5.169, "refractive_index": 1.56, "tauc_gap_ev": 6.206, "bulk_modulus_gpa": 30.02, "shear_modulus_gpa": 30.151, "electronic_dielectric_constant": 2.397, "hse06_gap_between_levels_at_gamma_ev": 5.668, "failures": [], "structure_from_the_learned_potential": {"cubic_cell_side_angstrom": 11.168, "positions_angstrom": {"O": [[8.811, 8.053, 6.573], [0.045, 10.604, 9.966], [2.636, 2.504, 7.074], [5.5, 6.624, 5.297], [4.181, 9.342, 7.527], [8.297, 2.758, 6.66], [3.026, 10.872, 5.836], [3.81, 2.145, 0.768], [1.63, 8.922, 0.105], [6.534, 3.588, 8.308], [3.997, 9.253, 10.235], [6.972, 9.132, 1.137], [5.633, 0.141, 6.471], [10.479, 1.72, 10.888], [5.613, 7.531, 2.857], [3.419, 7.138, 8.762], [0.69, 4.116, 6.612], [3.513, 7.198, 0.603], [3.64, 4.537, 1.005], [6.347, 6.671, 0.545], [4.485, 5.322, 7.345], [3.323, 2.92, 9.661], [8.304, 7.435, 10.166], [4.041, 8.756, 4.571], [2.803, 6.25, 2.902], [4.473, 5.016, 9.984], [3.743, 0.605, 8.328], [1.844, 9.165, 8.643], [9.591, 9.176, 1.488], [9.799, 6.238, 8.374], [6.028, 6.782, 9.02], [10.832, 8.107, 9.776], [6.037, 4.046, 5.745], [1.552, 2.548, 4.612], [2.53, 0.959, 2.597], [7.899, 5.429, 6.858], [0.924, 5.058, 4.175], [10.183, 1.41, 3.396], [10.119, 3.602, 4.728], [0.08, 1.563, 6.46], [9.723, 8.579, 4.103], [10.594, 4.51, 1.916], [2.043, 7.026, 5.427], [5.246, 0.099, 3.625], [10.208, 6.089, 5.788], [1.605, 9.627, 3.925], [1.327, 5.776, 0.804], [11.13, 9.27, 6.227], [1.267, 1.537, 9.011], [1.762, 0.752, 0.259], [7.801, 1.635, 4.202], [1.478, 2.868, 1.486], [8.11, 2.356, 10.019], [6.678, 8.979, 4.761], [8.92, 10.68, 5.628], [8.102, 10.955, 2.593], [10.226, 5.911, 11.059], [8.475, 11.129, 0.01], [8.193, 7.18, 2.422], [3.555, 4.859, 4.947], [8.552, 2.131, 1.473], [3.681, 9.636, 1.674], [10.792, 6.989, 2.153], [7.602, 4.941, 10.224], [5.776, 3.097, 10.868]], "P": [[11.02, 5.767, 1.212], [2.471, 1.704, 1.288]], "Si": [[3.431, 8.738, 8.814], [9.639, 9.162, 5.648], [6.96, 3.493, 9.865], [1.294, 2.623, 6.216], [9.79, 6.926, 9.82], [9.112, 6.492, 6.918], [8.626, 1.306, 2.855], [11.015, 4.782, 5.415], [2.916, 5.911, 1.335], [0.808, 9.195, 9.916], [4.589, 6.018, 8.777], [8.264, 10.078, 1.215], [5.445, 7.982, 4.42], [7.209, 3.94, 6.876], [6.76, 7.63, 1.761], [2.387, 5.855, 4.405], [4.206, 3.605, 10.887], [7.006, 6.446, 10.261], [8.888, 1.543, 11.143], [0.576, 0.908, 10.303], [2.798, 1.904, 8.569], [3.229, 8.781, 0.43], [4.166, 10.916, 7.0], [9.573, 8.004, 2.623], [4.894, 5.214, 5.801]], "Zr": [[9.481, 1.627, 5.61], [0.33, 3.007, 3.157], [6.679, 10.964, 4.826], [3.424, 10.458, 3.439], [1.884, 9.034, 5.674]]}}, "structure_relaxed_by_dft": {"cubic_cell_side_angstrom": 11.198, "positions_angstrom": {"O": [[8.844, 8.063, 6.577], [0.054, 10.649, 9.994], [2.647, 2.481, 7.074], [5.504, 6.619, 5.272], [4.157, 9.357, 7.546], [8.319, 2.762, 6.672], [3.054, 10.899, 5.837], [3.805, 2.171, 0.726], [1.636, 8.973, 0.121], [6.563, 3.594, 8.331], [4.0, 9.272, 10.264], [6.993, 9.177, 1.136], [5.659, 0.117, 6.522], [10.511, 1.732, 10.935], [5.625, 7.584, 2.852], [3.416, 7.156, 8.79], [0.708, 4.102, 6.619], [3.502, 7.227, 0.619], [3.624, 4.557, 0.964], [6.351, 6.718, 0.534], [4.511, 5.368, 7.355], [3.358, 2.937, 9.644], [8.322, 7.473, 10.192], [4.048, 8.769, 4.586], [2.806, 6.221, 2.905], [4.49, 5.038, 9.99], [3.728, 0.587, 8.349], [1.838, 9.185, 8.69], [9.618, 9.204, 1.476], [9.816, 6.266, 8.407], [6.034, 6.827, 9.044], [10.86, 8.135, 9.828], [6.048, 4.048, 5.771], [1.551, 2.531, 4.606], [2.615, 0.965, 2.579], [7.922, 5.438, 6.883], [0.918, 5.048, 4.192], [10.213, 1.409, 3.421], [10.146, 3.587, 4.757], [0.087, 1.551, 6.477], [9.753, 8.593, 4.103], [10.624, 4.526, 1.913], [2.042, 7.037, 5.413], [5.284, 0.084, 3.668], [10.241, 6.079, 5.825], [1.622, 9.674, 3.933], [1.312, 5.804, 0.809], [11.176, 9.264, 6.227], [1.274, 1.569, 9.055], [1.757, 0.77, 0.275], [7.827, 1.621, 4.233], [1.495, 2.87, 1.519], [8.148, 2.401, 10.076], [6.688, 8.99, 4.793], [8.955, 10.684, 5.639], [8.144, 10.978, 2.611], [10.244, 5.943, 11.1], [8.498, 11.184, 0.022], [8.207, 7.219, 2.414], [3.549, 4.855, 4.981], [8.578, 2.141, 1.503], [3.705, 9.664, 1.686], [10.809, 7.003, 2.16], [7.608, 4.981, 10.24], [5.79, 3.126, 10.886]], "P": [[11.038, 5.788, 1.216], [2.491, 1.718, 1.285]], "Si": [[3.423, 8.755, 8.846], [9.676, 9.169, 5.652], [6.984, 3.521, 9.892], [1.305, 2.606, 6.215], [9.81, 6.956, 9.855], [9.137, 6.504, 6.941], [8.653, 1.302, 2.881], [11.043, 4.773, 5.44], [2.905, 5.926, 1.327], [0.802, 9.229, 9.962], [4.6, 6.051, 8.795], [8.293, 10.118, 1.218], [5.455, 7.996, 4.425], [7.231, 3.949, 6.895], [6.773, 7.671, 1.754], [2.388, 5.846, 4.412], [4.215, 3.623, 10.89], [7.017, 6.49, 10.283], [8.916, 1.57, 11.196], [0.578, 0.925, 10.341], [2.807, 1.905, 8.581], [3.236, 8.813, 0.44], [4.176, 10.933, 7.022], [9.596, 8.032, 2.616], [4.904, 5.218, 5.811]], "Zr": [[9.512, 1.615, 5.64], [0.32, 3.023, 3.165], [6.711, 10.974, 4.876], [3.45, 10.492, 3.456], [1.903, 9.046, 5.677]]}}, "run_times": ["melt and quench on the learned potential PET-MAD-S 1.6 (with VASP's single points, to correct its pressure), 6 runs (97 to 101 atoms): 7,347 to 10,312 s each on 4 vCPUs (AMD EPYC).", "r²SCAN+rVV10 relaxation in VASP, 6 runs (97 to 101 atoms): 324 to 830 s each on 16 vCPUs (AMD EPYC, Intel Xeon).", "r²SCAN response to a field in VASP, 4 runs (97 to 101 atoms): 2,594 to 3,240 s each on 16 vCPUs (AMD EPYC).", "r²SCAN response to a field in VASP (again, by damped steps, as the Born charges had missed their sum rule), 3 runs (97 to 101 atoms): 2,060 to 2,912 s each on 16 vCPUs (AMD EPYC, Intel Xeon).", "r²SCAN+rVV10 force constants in VASP, 4 runs (97 to 101 atoms): 548 to 1,444 s each on 16 vCPUs (AMD EPYC, Intel Xeon).", "r²SCAN+rVV10 elastic constants in VASP, 6 runs (97 to 101 atoms): 874 to 1,283 s each on 16 vCPUs (AMD EPYC).", "HSE06 levels in VASP, 4 runs (97 to 101 atoms): 173 to 775 s each on 16 vCPUs (AMD EPYC, Intel Xeon).", "r²SCAN optical spectrum in VASP, 4 runs (97 to 101 atoms): 607 to 890 s each on 16 vCPUs (AMD EPYC)."]}